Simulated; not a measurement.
{"formula": "K3Ag2CeBr9", "space_group": "P-3m1", "property": "magnetic ground state among collinear orders", "method": {"name": "r²SCAN+rVV10", "program": "dft", "known_error": "On compounds of Ce, Yb and the actinides in our tests, it told rightly whether a magnet has a net moment or is an antiferromagnet in 29 of 41, and gave moments to 30 of 43 that have no magnetic order. Its competing phases and elements may have used any of our builds. Put on one zero, their energies agreed within 0.13 meV per atom in nine of ten, but about one magnetic run in fifty ended in another state."}, "notes": ["r²SCAN leaves the 4f electron of trivalent Ce at the Fermi level, which can make an insulator a metal. A partly filled 4f shell has several states in r²SCAN, and a calculation can end in one that is up to 0.1 eV per atom above the lowest.", "r²SCAN+rVV10 puts Cu's and Ag's filled d levels too high, so such a compound's gap is typically 1 to 2 eV too narrow, and can close."], "caution": "Some of these results are doubtful; see the notes after them.", "structure": {"cell": {"a": 7.782, "c": 9.766}, "sites": [["K", "1a", 0, 0, 0], ["K", "2d", "1/3", "2/3", 0.2517], ["Ag", "2d", "1/3", "2/3", 0.8434], ["Ce", "1b", 0, 0, 0.5], ["Br", "3e", 0.5, 0, 0], ["Br", "6i", 0.1664, 0.8336, 0.6686]], "relaxed_in": "r²SCAN+rVV10", "starting_structure": "a calculated one from the Alexandria database"}, "values": {"magnetic_order": "none", "kind_of_order_is_decided_in_this_method": true, "net_moment_μB_per_formula_unit": 0.0}, "ground_state": {"method": "r²SCAN+rVV10", "program": "dft", "energy_above_hull_meV_per_atom": 75}, "notes_on_the_results": {"notes": ["No lower state came from starting with parallel or opposed spins.", "Its Ce comes out tetravalent, with no moment, which is doubtful in a compound without N, O, F or Cl: in our tests Ce was trivalent in all 30 such compounds that had a gap and a measured structure, though most of their formulas ask for that. So the real crystal, if it exists, may have moments on Ce, and then a narrower gap or none, whatever the method's usual error."]}}